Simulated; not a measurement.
{"formula": "Cu2ZnGeS4", "space_group": "I-42m", "property": "dielectric response", "method": {"name": "r²SCAN perturbation theory, at 0 K", "program": "dft", "known_error": "In our tests against measurements, in r²SCAN, electronic permittivities over 5, in transition metals' compounds, were typically 16% too high (12 crystals), and static ones under 20 in those compounds were 13% off (10, mostly measured at room temperature)."}, "notes": ["In our tests on crystals that have gaps under 1.5 eV and no Pb or Bi, the electronic permittivity was up to 40% off.", "Our six compounds of Cu had electronic permittivities 15 to 38% too high.", "The indices and the reflectance, at normal incidence, hold well below the gap and above the vibrations, and the polarisability is by Clausius and Mossotti's relation. A single permittivity is a mean over directions, and the single index and the reflectance follow from the mean electronic permittivity. The principal indices are listed lowest first, and the birefringence is their spread.", "Tensors have x along a and y in the plane of a and b, and a Born tensor is that of the atom at its site's listed position, with a row for each direction of the field.", "The listed frequencies are harmonic, at Γ and transverse, with each degenerate set given once. Stability away from Γ wasn't calculated.", "The static permittivity is for a cell that keeps its shape, so it leaves out any part from a piezoelectric strain.", "The remaining notes are on the crystal's structure and ground state.", "r²SCAN puts Cu's and Ag's filled d levels too high, so such a compound's gap is typically 0.6 to 1.1 eV too narrow, and can close."], "values": {"static_permittivity": 10.5, "electronic_permittivity": 8.12, "ionic_permittivity": 2.34, "refractive_index": 2.85, "principal_refractive_indices": [2.798, 2.798, 2.951], "birefringence": 0.153, "reflectance_below_the_gap": 0.231, "electronic_polarisability_Å3_per_formula_unit": 24.9, "static_permittivity_tensor": [[10.7, 0, 0], [0, 10.7, 0], [0, 0, 10.0]], "electronic_permittivity_tensor": [[7.83, 0, 0], [0, 7.83, 0], [0, 0, 8.71]], "born_charges_e": [{"site": "Cu", "mean": 0.66, "tensor": [[0.7, -0.29, 0], [0.29, 0.7, 0], [0, 0, 0.57]]}, {"site": "Zn", "mean": 2.12, "tensor": [[2.38, 0, 0], [0, 2.38, 0], [0, 0, 1.61]]}, {"site": "Ge", "mean": 2.93, "tensor": [[2.91, 0, 0], [0, 2.91, 0], [0, 0, 2.97]]}, {"site": "S", "mean": -1.59, "tensor": [[-1.67, -0.74, 0.02], [-0.74, -1.67, 0.02], [0.23, 0.23, -1.43]]}], "infrared_active_frequencies_cm-1": [83, 112, 112, 170, 177, 256, 291, 309, 356, 373], "permittivity_that_each_adds": [0.19, 0.0, 0.02, 0.02, 0.14, 0.74, 0.34, 0.24, 0.46, 0.18], "other_optical_frequencies_cm-1": [92, 294, 309, 324, 336], "highest_polar_longitudinal_frequency_cm-1": 386}, "measured": ["Measured on Cu2ZnGeS4 (phase not stated): electronic permittivity 6.3 (Sellmeier extrapolation to infinite wavelength, spectroscopic ellipsometry).", "Measured on Cu2ZnGeS4 (phase not stated): refractive index 2.65 (at 886 nm, at photon energy 1.4 eV)."], "structure": {"cell": {"a": 5.28, "c": 10.626}, "sites": [["Cu", "4d", 0, 0.5, 0.25], ["Zn", "2a", 0, 0, 0], ["Ge", "2b", 0, 0, 0.5], ["S", "8i", 0.2422, 0.2422, 0.373]], "relaxed_in": "r²SCAN", "starting_structure": "a calculated one from the Materials Project"}, "ground_state": {"method": "r²SCAN", "program": "dft", "energy_above_hull_meV_per_atom": 0, "magnetic_order": "none"}, "notes_on_the_results": {"notes": ["Of the 2.34 that the ions add to the mean permittivity, 0.74 comes from the vibration at 256 cm⁻¹ (kinetic energy 73% S and 19% Cu), 0.46 from that at 356 cm⁻¹ (74% S and 26% Ge) and 0.34 from that at 291 cm⁻¹ (84% S and 12% Zn). The lowest vibration that adds 0.1 or more is at 83 cm⁻¹ (44% Cu, 33% Zn and 16% S), and adds 0.19. The polar vibrations' mean frequency, weighted by what each adds and taken over inverse squares, is 202 cm⁻¹.", "The lowest optical vibration's kinetic energy is 44% Cu, 33% Zn and 16% S, and the highest one's 73% S and 27% Ge."]}, "run_times": {"this_property": ["r²SCAN DFPT Γ-point phonons, permittivity and Born charges with their ground state (8 atoms, 245 k-points, 2,400-point k-mesh for the field's response in a reduced basis): 9.8 min on 16 vCPUs (AMD EPYC)."]}}